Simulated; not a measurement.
{"formula": "Eu2ScNbO7", "space_group": "Imma", "property": "magnetic ground state among collinear orders", "method": {"name": "r²SCAN", "program": "dft", "known_error": "On compounds whose moments are Eu's in our tests, it told rightly whether a magnet has a net moment or is an antiferromagnet in 40 of 65, gave a net moment to 25 of the 51 antiferromagnets, and gave moments to all 6 that have no magnetic order. Its competing phases and elements may have used any of our builds. Put on one zero, their energies agreed within 0.13 meV per atom in nine of ten, but about one magnetic run in fifty ended in another state."}, "notes": ["The moments are spins alone, and a site's is that within a sphere whose radius is about 0.4 of its atom's shortest bond.", "A label such as Eu1 counts that element's sites, in the structure's order.", "r²SCAN puts Eu's filled 4f levels too high, which narrows the gap of a compound of divalent Eu or closes it, and its volume can be 5% too small. It also binds trivalent Eu too weakly, by about 0.6 eV for each Eu atom beyond its usual error, in our test against measurement.", "Beside the open 4f shell of trivalent Ce, Eu or Yb, the gap in r²SCAN usually opens at the 4f levels, and was 4 to 8 times too narrow in our tests on five oxides."], "caution": "Some of these results are doubtful; see the notes after them.", "values": {"magnetic_order": "ferromagnetic", "kind_of_order_is_decided_in_this_method": true, "net_moment_μB_per_formula_unit": 12.0, "magnetisation_T": 0.98, "site_moments_μB": {"Eu1": 6.0, "Eu2": 5.96, "O1": -0.13, "O3": -0.09, "O4": -0.04}, "list_of_orders": [{"order": "parallel spins", "energy_meV_per_magnetic_atom": 0}, {"order": "spins opposed in none of the Eu2–Eu2 pairs at 3.66 Å, 1/4 of the Eu1–Eu2 pairs at 3.70 Å and half of the Eu1–Eu1 pairs at 3.74 Å", "energy_meV_per_magnetic_atom": 3.4}, {"order": "spins opposed in none of the Eu2–Eu2 pairs at 3.66 Å, half of the Eu1–Eu2 pairs at 3.70 Å and none of the Eu1–Eu1 pairs at 3.74 Å", "energy_meV_per_magnetic_atom": 4.7}, {"order": "spins opposed in all of the Eu2–Eu2 pairs at 3.66 Å, half of the Eu1–Eu2 pairs at 3.70 Å and none of the Eu1–Eu1 pairs at 3.74 Å", "energy_meV_per_magnetic_atom": 7.6}]}, "structure": {"cell": {"a": 7.321, "b": 7.473, "c": 10.441}, "sites": [["Eu", "4a", 0, 0, 0], ["Eu", "4c", 0.25, 0.25, 0.25], ["Sc", "4d", 0.25, 0.25, 0.75], ["Nb", "4b", 0, 0, 0.5], ["O", "4e", 0, 0.25, 0.1295], ["O", "4e", 0, 0.25, 0.4325], ["O", "4e", 0, 0.25, 0.8487], ["O", "16j", 0.199, 0.0338, 0.625]], "relaxed_in": "r²SCAN", "starting_structure": "a calculated one from the Alexandria database"}, "ground_state": {"method": "r²SCAN", "program": "dft", "energy_above_hull_meV_per_atom": 7}, "notes_on_the_results": {"notes": ["By their coarse meshes of k-points, the list's energies can be several meV off.", "Its Eu has a moment of about 6 μB, which marks it as trivalent, or nearly so. The real trivalent ion has no moment in its ground state, since its orbital moment, which is left out here, cancels its spin. r²SCAN also puts its one empty majority-spin 4f level at or just above the Fermi level, which closes any real gap or makes it far too narrow.", "This is the lowest state found from 12 collinear starts. The list's distances and energies, per Eu, are from rougher runs with fewer k-points, on the structure relaxed from parallel spins. With the full k-points, and relaxed only where that promised a gain, the best other state lies 3.4 meV per Eu higher. The list leaves out further states, from +5.3 up."]}}